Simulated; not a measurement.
{"formula": "Fe2Sn3", "space_group": "P-4c2", "property": "electric field gradients and quadrupole couplings", "method": {"name": "r²SCAN", "program": "dft", "known_error": "In our tests on 74 crystals, none a known magnet or with a U, 83 quadrupole couplings lay typically 10% from the measured ones, but small ones can be far off, and in four salts with nearly degenerate d orbitals Fe's Mössbauer splittings were mostly 1.6 to 3 times too large."}, "notes": ["The gradients are for atoms at rest. Vzz is the tensor's principal value of largest size. A site's number counts its element's sites in the structure's order.", "Spin–orbit coupling is left out, which can move the gradients at and beside Sn. In our tests it moved some heavy elements' by next to nothing, and Bi's in Bi₂Se₃ by over half.", "The gradients are those of the magnetic state, whose order, uneven filling of the orbitals or slight distortion can give a site a gradient or an asymmetry that the structure's symmetry forbids. Where it makes a site's atoms differ, the largest is given.", "The remaining notes are on the crystal's structure and ground state.", "r²SCAN puts the magnetic metals Cr, Fe and Co too low in energy beside many of their compounds, so one that has been made can seem unstable, most of all where that element is among its competing phases. r²SCAN puts grey tin, the reference for Sn, about 0.1 eV per atom too far below white tin, the metal (against the real difference in Mehl et al., arXiv:2010.07168). So a metal's formation energy can be about 0.1 eV too high for each Sn atom, as our fit to measured intermetallics also finds, with a wide scatter. That changes its energy above the hull only where elemental Sn is a competing phase.", "r²SCAN can give a metal moments that are too large, or that the real one lacks, and can choose the wrong order."], "caution": "Some of these results are doubtful; see the notes after them.", "structure": {"cell": {"a": 6.192, "c": 9.928}, "sites": [["Fe", "2a", 0, 0, 0.25], ["Fe", "2d", 0.5, 0.5, 0], ["Fe", "4i", 0, 0.5, 0.1249], ["Sn", "4e", 0.3164, 0.3164, 0.25], ["Sn", "8j", 0.1629, 0.277, 0.9159]], "relaxed_in": "r²SCAN", "starting_structure": "a guess, made by putting other elements into a known structure and scaling its cell"}, "values": {"sites": {"Fe1": {"Vzz_1e21_V_per_m2": 5.08, "asymmetry": 0.09, "Vzz_axis": "at right angles to c (towards a neighbouring Sn)"}, "Fe2": {"Vzz_1e21_V_per_m2": -0.56, "asymmetry": 0.0, "Vzz_axis": "along c"}, "Fe3": {"Vzz_1e21_V_per_m2": 3.3, "asymmetry": 0.17, "Vzz_axis": "at right angles to c (towards a neighbouring Sn)"}, "Sn1": {"Vzz_1e21_V_per_m2": -19.8, "asymmetry": 0.49}, "Sn2": {"Vzz_1e21_V_per_m2": 24.5, "asymmetry": 0.68}}}, "ground_state": {"method": "r²SCAN", "program": "dft", "energy_above_hull_meV_per_atom": 273, "magnetic_order": "ferrimagnetic"}, "notes_on_the_results": {"notes": ["By Löwdin's projections, Fe1's d orbitals hold 6.89 electrons, and dxy + dx²−y² − (dxz + dyz)/2 − dz² is +0.19, with z along the axis of Vzz; Fe2's d orbitals hold 6.86 electrons, and dxy + dx²−y² − (dxz + dyz)/2 − dz² is −0.06, with z along the axis of Vzz; Fe3's d orbitals hold 6.87 electrons, and dxy + dx²−y² − (dxz + dyz)/2 − dz² is +0.13, with z along the axis of Vzz. These counts move charge from anions to cations, so they compare only between sites with like neighbours, and to about 0.03 electron. A positive imbalance makes Vzz more positive, but uneven p orbitals, which aren't counted, often outweigh it.", "At Sn1 and Sn2, a coarser mesh of k-points may change the gradient by up to a quarter, or by 0.04 × 10²¹ V/m² where it is small."]}, "run_times": {"this_property": ["r²SCAN single point with electric field gradients, 2 runs (20 atoms, spin-polarised): 2.2 min (256 k-points) and 3.7 min (512 k-points) on 16 vCPUs (AMD EPYC).", "r²SCAN single point (20 atoms, 256 k-points, spin-polarised): 2.7 min on 16 vCPUs (AMD EPYC).", "Together these used 2.3 vCPU-hours."]}}